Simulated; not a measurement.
{"formula": "CuZn3", "space_group": "Pmmn", "property": "orbital make-up of the electronic states", "method": {"name": "r²SCAN, with Löwdin's projections of the states", "program": "our DFT code", "known_error": "In our tests on 61 crystals, our DFT code and VASP agreed within 0.05 eV on a centre and 1 point on a share nine times in ten, but another choice of orbitals often changes a share by 10 to 60% of itself, and typically moves a centre by 0.1 eV, or by 0.3 for an early metal's d and 0.7 for a metal's p."}, "notes": ["Our DFT code projects the states on free atoms' orbitals, made orthogonal by Löwdin's method, and our own script averages over energy, so counts and shares are approximate.", "A shell's centre is the mean energy of the middle 80% of its filled states, over all its element's atoms, and its marks are the means around their 10% and 90% points. Its count includes its share of the bonds, so a formally empty shell has one too.", "In our tests against measurement (in arXiv:1505.05245 and arXiv:2007.11150), r²SCAN put the d states of Zn and Cd 1.6 to 3.2 eV too high.", "Energies are from the Fermi level, and states are counted down to −12 eV, or −17 for Zn 3d. A shell may have gaps between its marks, so its centre is a mean and needn't be a level. Weight in a distant band can pull a mark far out, and the centre too.", "Densities of states are of both spins, and are converged to about 5%, except beside narrow peaks and in dips. Those at the Fermi level are averaged over about 0.1 eV, so beside a steep edge they take in its tail."], "caution": "Some of these results are doubtful; see the notes after them.", "values": {"filled_shells": {"Cu 3d": {"electrons_per_atom": 9.8, "centre_eV": -3.52, "lower_mark_eV": -4.5, "upper_mark_eV": -2.8}, "Zn 3d": {"electrons_per_atom": 10.0, "centre_eV": -7.93, "lower_mark_eV": -8.6, "upper_mark_eV": -7.3}}, "states_at_the_fermi_level_per_eV_per_atom": 0.21, "mean_states_per_eV_per_atom_in_ranges_from_the_fermi_level": {"−1.5 to 0 eV": 0.27, "−0.3 to 0 eV": 0.22, "0 to 0.3 eV": 0.21, "0 to 1.5 eV": 0.17}, "shares_at_the_fermi_level_percent": {"Cu 3d": 8, "Zn 3d": 2, "the rest": 91}, "states_at_the_fermi_level_per_eV_per_atom_of_its_element": {"Cu 3d": 0.062, "Zn 3d": 0.005}}, "structure": {"origin_choice": 2, "cell": {"a": 4.232, "b": 5.346, "c": 4.643}, "sites": [["Cu", "2a", 0.25, 0.25, 0.169], ["Zn", "2b", 0.25, 0.75, 0.1564], ["Zn", "4e", 0.25, 0.0012, 0.6684]], "relaxed_in": "r²SCAN", "starting_structure": "a calculated one from the Open Quantum Materials Database"}, "ground_state": {"method": "r²SCAN", "program": "our DFT code", "energy_above_hull_meV_per_atom": 3, "magnetic_order": "none"}, "notes_on_the_results": {"notes": ["Within 1.5 eV of the Fermi level the density of states, per eV and atom and averaged over about 0.1 eV, is highest (0.33) at −1.45 eV. Within 1.5 eV of the Fermi level it is lowest (0.13) at +1.25 eV.", "The rest of the states lies in shells that aren't named, such as most elements' outer s, or in no orbital, as between the atoms. At the Fermi level it is so large that the named shells are a poor description. Most metals' empty p shells aren't projected on, so their neighbours' counts and shares take in part of that weight."]}, "run_times": {"this_property": ["Our DFT code, r²SCAN single point with density of states (8 atoms, 504 k-points, 2,688-point k-mesh for the density of states): 27 s on 16 vCPUs (Intel Xeon)."]}}